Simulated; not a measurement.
{"material": "amorphous In₇₅Zn₁₉Sn₆ oxide", "nominal_atomic_percent": {"In": 30.8, "O": 58.93, "Sn": 2.46, "Zn": 7.8}, "how_its_cells_were_made": "The learned potential PET-MAD-S 1.6 cooled 6 melts of about 97 atoms (starting temperature 3200 to 3600 K) at 75 to 650 K/ps, with its pressure corrected to DFT's, to 45% of their starting temperature, and then to 300 K in a few ps. VASP, in r²SCAN+rVV10 without spin, then relaxed each glass's atoms and volume at 0 K. Springs kept the hot anions from pairing. So fast a quench leaves more disorder than a real glass has, and the composition may really crystallise or unmix.", "cell": "Number 1 of 6. One cell's values scatter about the glass's.", "atoms_in_the_cell": {"In": 30, "O": 57, "Sn": 2, "Zn": 8}, "structure": {"method": "A learned potential's quench, last relaxed in r²SCAN+rVV10 by our DFT code.", "cubic_cell_side_angstrom": 10.807, "positions_angstrom": {"In": [[2.35, 1.0, 5.21], [6.66, 4.44, 4.64], [8.18, 10.62, 9.2], [7.75, 6.67, 10.7], [5.3, 3.52, 1.8], [8.84, 7.67, 2.98], [4.56, 5.62, 10.35], [4.12, 3.22, 7.46], [3.57, 9.2, 3.67], [0.58, 0.88, 7.78], [2.3, 3.91, 2.74], [9.69, 8.3, 7.86], [2.71, 0.97, 1.63], [9.52, 5.51, 5.53], [6.83, 7.86, 5.59], [2.69, 8.81, 0.39], [10.37, 9.27, 0.09], [6.0, 9.63, 1.17], [8.01, 1.38, 1.96], [1.87, 5.8, 8.11], [5.57, 1.42, 4.08], [10.09, 3.82, 8.58], [1.26, 6.99, 3.46], [7.04, 5.5, 7.71], [9.81, 4.38, 2.06], [8.79, 10.69, 5.38], [3.95, 6.23, 5.13], [2.12, 3.35, 10.39], [7.01, 2.32, 7.06], [2.34, 8.69, 7.16]], "O": [[7.01, 7.84, 1.57], [7.64, 6.23, 4.01], [5.38, 3.02, 5.68], [6.34, 2.07, 0.52], [10.31, 7.01, 4.4], [6.07, 3.77, 8.54], [1.04, 10.67, 0.8], [8.14, 8.99, 4.47], [5.18, 1.29, 7.87], [5.19, 7.92, 4.11], [1.44, 10.36, 6.45], [9.29, 6.22, 1.21], [0.15, 4.62, 6.88], [8.46, 4.87, 9.36], [1.39, 2.66, 4.33], [3.41, 9.71, 9.12], [4.23, 0.04, 4.99], [0.69, 7.43, 7.47], [8.01, 4.09, 6.36], [9.55, 0.83, 3.43], [3.36, 1.68, 10.57], [1.16, 2.61, 1.37], [8.29, 9.77, 7.27], [5.82, 5.99, 6.08], [5.08, 5.11, 3.32], [6.21, 6.74, 9.18], [4.46, 7.67, 0.01], [0.85, 5.35, 1.99], [3.11, 4.9, 6.61], [10.37, 8.74, 2.14], [9.96, 1.41, 6.27], [6.41, 4.9, 0.45], [9.0, 2.97, 0.76], [0.4, 2.24, 9.37], [10.41, 10.19, 8.9], [8.24, 2.01, 8.8], [6.15, 9.96, 9.87], [5.54, 8.83, 7.04], [8.79, 8.27, 9.81], [4.01, 10.06, 1.56], [9.54, 4.0, 4.03], [1.97, 10.73, 3.43], [6.88, 2.87, 3.17], [8.95, 0.19, 0.38], [6.54, 0.1, 2.67], [1.05, 7.86, 10.38], [3.38, 4.44, 9.11], [3.48, 7.21, 8.13], [2.28, 5.31, 4.23], [6.94, 0.8, 5.64], [2.28, 2.19, 6.99], [8.45, 6.87, 6.86], [2.64, 7.94, 5.17], [3.9, 2.28, 2.88], [0.73, 4.95, 9.72], [2.61, 7.91, 2.3], [3.52, 4.42, 0.99]], "Sn": [[7.33, 3.32, 10.17], [4.98, 8.39, 8.92]], "Zn": [[5.4, 10.65, 6.59], [0.18, 10.45, 2.76], [10.59, 1.47, 0.3], [1.65, 3.94, 5.75], [10.27, 2.33, 4.57], [5.96, 6.72, 2.77], [4.45, 0.59, 9.51], [0.4, 6.28, 0.35]]}}, "density": {"method": "The volume that VASP's r²SCAN+rVV10 gave after the learned potential's quench.", "known_error": "It was 4% from the measured density (root mean square) in 45 oxide glasses and dense films.", "g_per_cm3": 6.73}, "thermal_conductivity": {"method": "Calculated by the harmonic theory of Allen and Feldman, in r²SCAN+rVV10 without spin, by our plane-wave PAW DFT code. That relaxed the cell's atoms again at its volume, to 0.003 eV/Å, and found its force constants by perturbation theory, at 500 eV and Γ. They were interpolated to 4×4×4 wavevectors, with the long-ranged forces of the Born charges. A mode's diffusivity sums its couplings to the others by the heat flux, and we gave that sum's delta function a Gaussian's standard deviation of 1 meV, which is four spacings of the lower half of the modes. The modes have Bose–Einstein statistics, and the structure is frozen at every temperature. Anharmonicity, the long free paths of sound waves, any electrons' heat and a film's interfaces are left out.", "known_error": "It usually reads low, and it failed its check on films. For about 55 bulk oxide glasses at room temperature, it gave a median 0.8 of the measured value, and 0.65 to 1.1 for eight in ten. About a quarter of those were measured as diffusivities, which we multiplied by our own heat capacities. For 19 oxide and nitride films the median was 0.8 too, but that range was 0.5 to 1.6, and it predicted the changes between one laboratory's films no better than assuming none. In–Zn and In–Ga–Zn oxides read 0.45 to 0.75, and no oxide of Hf or Zr could be checked. Other temperatures are nearly unchecked, and the cold values can be much lower still, as Si₃N₄'s was at 100 K.", "at_300_k_w_per_m_k": 0.789, "along_x_y_and_z_at_300_k_w_per_m_k": [0.744, 0.803, 0.82], "by_temperature_w_per_m_k": {"100 K": 0.447, "150 K": 0.585, "200 K": 0.68, "250 K": 0.745, "300 K": 0.789, "400 K": 0.841, "500 K": 0.869, "600 K": 0.886}}, "dielectric_response": {"method": "Perturbation theory in r²SCAN+rVV10 by our DFT code, on a shifted 2×2×2 mesh, with the ions' part from the harmonic modes at Γ. One soft mode can dominate that part in a cell.", "known_error": "These weren't themselves checked against measurements. In 356 oxide cells both constants were a median 2% above those of a method in VASP, whose static constant erred by about 25% against measured oxides. That one was 1.6 to 1.8 times too high for five of nine films with much La or Zr, and only 0.4 to 0.6 of the four highest measured constants, those of Nb₂O₅, SrTa₂O₆, LaLuO₃ and a bismuth borate.", "electronic_dielectric_constant": 4.47, "static_dielectric_constant": 15.1, "mean_born_charges_e": {"In": 3.26, "O": -2.15, "Sn": 3.91, "Zn": 2.11}}, "notes_on_the_results": {"remarks": ["3 of the 6 melts showed Bragg peaks at first, and ended amorphous only when cooled again, faster."]}, "run_times": ["r²SCAN+rVV10 relaxation, perturbation theory with a field and Allen–Feldman sums in our DFT code (97 atoms): 653 s on 16 vCPUs (AMD EPYC)."]}